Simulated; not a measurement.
{"formula": "Sr2Cu3Si2", "space_group": "C2/m", "property": "optical response and colour of a metal", "method": {"name": "r²SCAN", "program": "dft", "known_error": "In our tests on 21 metals, its reflectance near 633 nm missed the measured one by 4 percentage points in the median, but by 19 to 28 in copper, TiN and AuAl₂, and in an earlier test by 38 in VN."}, "notes": ["The spectrum is that of independent particles, without local fields or spin–orbit coupling. The free electrons' damping isn't calculated, but taken as 0.1 eV. The transitions between bands are smeared by 0.1 eV, and their lifetimes, which would smooth peaks and dips, are left out.", "A reflectance is a flat surface's at normal incidence, and the colour is that of its mirror reflection in daylight. They and ε are means over polarisations. The film is free-standing and has that mean ε, and the sunlight is AM1.5G. The sphere is far smaller than the wavelength, and a value for a range is a mean over photon energy.", "r²SCAN puts the filled d bands of Cu too high, so any transitions from them begin too low, in a true metal by some tenths of an eV.", "The lowest plasmon is taken as the first energy at which ε₁ rises through zero with an ε₂ under 2, or under 5 if that zero is sharp. The strongest peak of energy loss can lie far higher. Over 8 eV ε₁ often grazes zero, so the plasmon can be many eV wide, and another zero could have counted. Its energy hasn't been tested against measurement."], "caution": "The crystal's structure or ground state is in some doubt; see the notes after the results.", "structure": {"cell": {"a": 11.375, "b": 3.981, "c": 7.178, "beta": 122.74}, "sites": [["Sr", "4i", 0.3694, 0, 0.2457], ["Cu", "2a", 0, 0, 0], ["Cu", "4i", 0.1622, 0, 0.415], ["Si", "4i", 0.363, 0, 0.7964]], "relaxed_in": "r²SCAN", "starting_structure": "a calculated one from the Alexandria database"}, "values": {"unscreened_plasma_energy_of_free_electrons_eV": 3.89, "least_unscreened_plasma_energy_over_polarisations_eV": 2.85, "polarisation_of_plasmon_and_onset": "in the direction in which the crystal conducts best", "lowest_plasmon_eV": 12.98, "interband_onset_eV": null, "reflectance_percent": {"450 nm": 42, "550 nm": 49, "633 nm": 49, "650 nm": 49}, "permittivity_at_633_nm": {"ε1": -1.6, "ε2": 14}, "interband_ε2": {"0.5 eV": 40, "0.75 eV": 24, "1 eV": 21, "1.25 eV": 20, "1.5 eV": 19, "2 eV": 13, "3 eV": 9.7, "5 eV": 5.8}, "plasmonic_quality_−ε1/ε2_at_633_nm": 0.12, "colour_CIELAB": {"L*": 75, "a*": -2, "b*": 6, "C*": 6}, "sunlight_absorbed_by_an_opaque_piece_percent": 48, "daylight_through_a_10_nm_film_percent": 35, "width_of_hyperbolic_range_eV": 0.0, "absorption_of_a_small_sphere_in_water_um2_per_um3": {"400 to 700 nm": 20, "700 to 1350 nm": 7.4}, "mean_interband_ε2_from_800_to_2500_nm": 23}, "ground_state": {"method": "r²SCAN", "program": "dft", "energy_above_hull_meV_per_atom": 127, "magnetic_order": "none"}, "notes_on_the_results": {"notes": ["The free electrons' plasma energy is 3.89 eV (5.0 along b, 3.5 at 57° from c and 2.8 at 24° from a). The plasmon is given for light polarised in the direction in which the crystal conducts best. That polarisation's ε₁ first rises through zero at 2.90 eV, but with an ε₂ of 8.0 that is too damped to count as a plasmon. The lowest zero that is sharp, or has little loss, is the plasmon at 12.98 eV.", "For light polarised in the direction in which the crystal conducts best, the ε₂ of the transitions between bands is already over 1 at 0.3 eV, the lowest energy that is looked at, so no onset is given. A clear window, in which it stays under 1 just above the plasmon, is looked for only where the plasmon lies under 5 eV.", "At 633 nm, by axis, ε is −8.1 + 18i at 52° from c, −2.9 + 14i along b and 6.3 + 8.3i at 20° from a. Depending on the polarisation, the reflectance runs from 33 to 62%, a contrast of 30 points by the unrounded values.", "The absorption of a small sphere of it in water has no strong, clear peak between 0.5 and 5 eV, but rises to 75 μm² per μm³ by 5 eV. The sphere's plasmon needs ε₁ near −3.5 and a small ε₂.", "From 0.68 eV to 5.97 eV, ε₁ is negative for one polarisation and positive for another. But to count as hyperbolic it has to be larger in size than ε₂ in both, and no such range is 0.05 eV wide. Within that stretch it comes nearest at 2.28 eV, where ε is −6.8 + 14i at 52° from c and 6.5 + 10i at 19° from a.", "The remaining notes are on the crystal's structure and ground state.", "The crystal lies 127 meV per atom above another structure of this formula, one from our own calculations in space group R-3m."]}, "run_times": {"this_property": ["r²SCAN single point with independent-particle optics (7 atoms, 450 k-points, 94 bands, k·p interpolation between the k-points): 88 s on 4 vCPUs (AMD EPYC)."]}}